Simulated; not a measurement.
{"formula": "KFeTc2O8", "space_group": "C2/m", "property": "Bader charges", "method": {"name": "r²SCAN+U (U = 2.5 eV on Fe), with Bader's analysis of the density", "program": "our DFT code", "known_error": "In our tests on over 100 crystals, our DFT code's and VASP's mean charges of an element differed by 0.01 e in the median, and by about 0.3 e at most, in perchlorates, where our DFT code's match a calculation with all the electrons."}, "notes": ["Sites are numbered by element in the order of the structure's list, and are given only where an element's atoms differ by 0.05 e or more.", "A Bader charge is not an oxidation state: in a salt it's usually smaller, and in an alloy it also counts how the atoms share the space.", "Our own script averages the atoms' charges, and gives any maximum of the density on a bond between two like atoms of a non-metal or metalloid to those atoms.", "Electrons between the atoms, as in an electride, count as an atom's unless the density has a maximum there.", "The remaining notes are on the crystal's structure and ground state.", "r²SCAN+U can choose the wrong magnetic order, or give one to a crystal that really has none.", "With a U, an order of the d orbitals can distort a crystal far more than it really does."], "caution": "The crystal's structure or ground state is in some doubt; see the notes after the results.", "structure": {"cell": {"a": 9.944, "b": 5.709, "c": 7.012, "beta": 90.12}, "sites": [["K", "2a", 0, 0, 0], ["Fe", "2c", 0, 0, 0.5], ["Tc", "4i", 0.3328, 0, 0.2455], ["O", "4i", 0.1659, 0, 0.3209], ["O", "4i", 0.3362, 0, 0.0004], ["O", "8j", 0.0851, 0.2501, 0.6706]], "relaxed_in": "r²SCAN+U (U = 2.5 eV on Fe)", "starting_structure": "a calculated one from the Alexandria database"}, "values": {"mean_charges_e": {"K": 0.89, "Fe": 1.64, "Tc": 2.5, "O": -0.94}, "charges_of_unlike_sites_e": {"O1": -0.96, "O2": -0.87, "O3": -0.97}, "mean_basin_volumes_Å3": {"K": 19.3, "Fe": 8.8, "Tc": 11.8, "O": 17.5}}, "ground_state": {"method": "r²SCAN+U", "program": "our DFT code", "energy_above_hull_meV_per_atom": 100, "magnetic_order": "ferromagnetic", "kind_of_order_is_decided_in_this_method": false}, "notes_on_the_results": {"notes": ["The basins leave out 3% of the cell, where the density is under 0.001 electrons per bohr³.", "The remaining notes are on the crystal's structure and ground state.", "The crystal's structure is within 0.1 Å of space group P-3m1.", "The crystal's relaxation began in space group P-3m1 with 12 atoms in the primitive cell, and didn't keep that symmetry.", "The magnetic order is undecided, since the lowest states are too close to rank with confidence.", "The ground state's Fermi level lies about 0.4 eV above a gap of about 0.4 eV, with 1 electron between them for every 12 atoms.", "The crystal comes out as a metal with its U, which suits insulators: a U favours moments, and an order of charges or orbitals that would open a gap can be missed."]}, "run_times": {"this_property": ["Our DFT code, r²SCAN+U single point with Bader charges (12 atoms, 480 k-points, spin-polarised): 97 s on 16 vCPUs (Intel Xeon)."]}}